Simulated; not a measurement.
{"formula": "KLu2F7", "space_group": "Cmmm", "property": "spin–orbit splittings at the band edges", "method": {"name": "r²SCAN with spin–orbit coupling", "program": "dft", "known_error": "In our tests on 11 semiconductors with no atom heavier than tellurium, r²SCAN's split-off energies were typically 5% under the measured ones (in Carrier and Wei, arXiv:cond-mat/0403409), while its gaps are usually too narrow, and its spin splittings have had only one test against measurement (Sakano et al., arXiv:1205.3005)."}, "notes": ["The bands, and so the gap, were made self-consistent with spin–orbit coupling, with no atom moved.", "The crystal has an inversion, which with time reversal keeps every level twofold, so no band's spins are split.", "r²SCAN puts lutetium's filled 4f level too high, so it may form the valence top here or mix into it, where a real crystal's doesn't.", "The remaining notes are on the crystal's structure and ground state.", "r²SCAN puts Lu's filled 4f levels above fluorine's 2p band, so a fluoride's gap can be too narrow in r²SCAN. In our tests two Lu fluorides' gaps lay 1.2 to 1.3 eV under those with Y in place of Lu, against 0.2 to 0.3 in HSE06.", "The gap of a halide in r²SCAN is typically 25 to 35% too narrow, by our tests."], "structure": {"cell": {"a": 6.867, "b": 11.006, "c": 4.25}, "sites": [["K", "2a", 0, 0, 0], ["Lu", "4j", 0, 0.3056, 0.5], ["F", "2c", 0.5, 0, 0.5], ["F", "4i", 0, 0.2889, 0], ["F", "8q", 0.1895, 0.1429, 0.5]], "relaxed_in": "r²SCAN", "starting_structure": "a calculated one, made by putting other elements into a structure from the Materials Project or the Crystallography Open Database and relaxing it with the learned potential PET-OMat"}, "values": {"r²SCAN_gap_without_the_coupling_eV": 6.61, "r²SCAN_gap_with_the_coupling_eV": 6.02, "valence_top_at": "Γ", "conduction_bottom_at": "Γ", "valence_spin_splitting_meV": 0, "valence_spin_splitting_coefficient_α_eV_Å": 0, "conduction_spin_splitting_meV": 0, "conduction_spin_splitting_coefficient_α_eV_Å": 0}, "ground_state": {"method": "r²SCAN", "program": "dft", "energy_above_hull_meV_per_atom": 33, "magnetic_order": "none"}, "notes_on_the_results": {"notes": ["Without the coupling, neither edge is a threefold level that lies clear of the other bands, so no split-off energy is given.", "The remaining notes are on the crystal's structure and ground state.", "The crystal lies 33 meV per atom above another structure of this formula, one built by analogy with a form of KTm₂F₇, in space group C2/m."]}, "run_times": {"this_property": ["r²SCAN+SOC single point with band energies (10 atoms, 60 k-points, with a search for the band edges over many further k-points): 10 s on 16 vCPUs (Intel Xeon)."]}}